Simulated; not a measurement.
{"formula": "Zr3Zn3Al", "space_group": "Imm2", "property": "orbital make-up of the electronic states", "method": {"name": "r²SCAN, with Löwdin's projections of the states", "program": "our DFT code", "known_error": "In our tests on 61 crystals, our DFT code and VASP agreed within 0.05 eV on a centre and 1 point on a share nine times in ten, but another choice of orbitals often changes a share by 10 to 60% of itself, and typically moves a centre by 0.1 eV, or by 0.3 for an early metal's d and 0.7 for a metal's p."}, "notes": ["Our DFT code projects the states on free atoms' orbitals, made orthogonal by Löwdin's method, and our own script averages over energy, so counts and shares are approximate.", "A shell's centre is the mean energy of the middle 80% of its filled states, over all its element's atoms, and its marks are the means around their 10% and 90% points. Its count includes its share of the bonds, so a formally empty shell has one too.", "In our tests against measurement (in arXiv:1505.05245 and arXiv:2007.11150), r²SCAN put the d states of Zn and Cd 1.6 to 3.2 eV too high.", "Energies are from the Fermi level, and states are counted down to −17 eV. A shell may have gaps between its marks, so its centre is a mean and needn't be a level. Weight in a distant band can pull a mark far out, and the centre too.", "Densities of states are of both spins, and are converged to about 5%, except beside narrow peaks and in dips. Those at the Fermi level are averaged over about 0.1 eV, so beside a steep edge they take in its tail.", "The rest of the states lies in shells that aren't named, such as most elements' outer s, or in no orbital, as between the atoms. Most metals' empty p shells aren't projected on, so their neighbours' counts and shares take in part of that weight."], "caution": "The crystal's structure or ground state is in some doubt; see the notes after the results.", "values": {"filled_shells": {"Zr 4d": {"electrons_per_atom": 3.4, "centre_eV": -1.58, "lower_mark_eV": -4.8, "upper_mark_eV": -0.3}, "Zn 3d": {"electrons_per_atom": 9.9, "centre_eV": -7.24, "lower_mark_eV": -7.6, "upper_mark_eV": -6.8}, "Al 3p": {"electrons_per_atom": 2.8, "centre_eV": -2.69, "lower_mark_eV": -6.3, "upper_mark_eV": -0.7}}, "states_at_the_fermi_level_per_eV_per_atom": 0.69, "mean_states_per_eV_per_atom_in_ranges_from_the_fermi_level": {"−1.5 to 0 eV": 0.78, "−0.3 to 0 eV": 0.63, "0 to 0.3 eV": 0.69, "0 to 1.5 eV": 0.51}, "shares_at_the_fermi_level_percent": {"Zr 4d": 78, "Al 3p": 4, "Zn 3d": 1, "the rest": 17}, "states_at_the_fermi_level_per_eV_per_atom_of_its_element": {"Zr 4d": 1.25, "Zn 3d": 0.023, "Al 3p": 0.17}}, "structure": {"cell": {"a": 3.294, "b": 4.213, "c": 18.446}, "sites": [["Zr", "2a", 0, 0, 0], ["Zr", "2a", 0, 0, 0.3994], ["Zr", "2b", 0, 0.5, 0.1969], ["Zn", "2a", 0, 0, 0.558], ["Zn", "2a", 0, 0, 0.8399], ["Zn", "2b", 0, 0.5, 0.6307], ["Al", "2b", 0, 0.5, 0.7655]], "relaxed_in": "r²SCAN", "starting_structure": "a calculated one from the Alexandria database"}, "ground_state": {"method": "r²SCAN", "program": "our DFT code", "energy_above_hull_meV_per_atom": 56, "magnetic_order": "ferromagnetic", "kind_of_order_is_decided_in_this_method": false}, "notes_on_the_results": {"notes": ["Within 1.5 eV of the Fermi level the density of states, per eV and atom and averaged over about 0.1 eV, is highest (1.02) at −0.65 eV. It stays above half of that from −2.08 to +0.53 eV, which reaches beyond those 1.5 eV. Within 1.5 eV of the Fermi level it is lowest (0.36) at +0.90 eV.", "The remaining notes are on the crystal's structure and ground state.", "The magnetic order is undecided, since the lowest states are too close to rank with confidence. DFT often gives a metal weak moments that the real one lacks, so this one's may not be real."]}, "run_times": {"this_property": ["Our DFT code, r²SCAN single point with density of states, 3 runs (7 atoms, 20×20×20 k-mesh for the density of states, spin-polarised): from 3.2 min (11×11×11 k-mesh) to 6.5 min (17×17×17 k-mesh) on 16 vCPUs (AMD EPYC), summing to 15 min."]}}